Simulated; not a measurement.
{"material": "amorphous Al₈₆Hf₁₄ oxynitride with 26% N", "family": "amorphous high-κ oxides", "design": {"base": "Al", "second": "Hf", "second_percent": 14, "third": null, "third_percent": 0, "fourth": null, "fourth_percent": 0, "nitrogen": 26}, "nominal_atomic_percent": {"Al": 35.99, "Hf": 5.86, "N": 15.12, "O": 43.03}, "method": "One cell of this glass, which learned potentials quenched from the melt and DFT then relaxed. One cell's values scatter about the glass's. Springs kept the hot anions from pairing. So fast a quench leaves more disorder than a real glass has, and the composition may really crystallise or unmix. VASP then calculated the cells in r²SCAN+rVV10 at one k-point, without spin. A cell counts as relaxed if no force is over 0.15 eV/Å. A learned potential proposes how the ions follow a strain or a field, and directions in which it slides are pinned. That can leave one cell's modulus a fifth too high. The moduli are Voigt's averages, an upper bound. Neighbours are counted within 1.32 times the cation's usual distance to its three nearest anions, and their means are over the cations. The mean bond length averages each kind of bond's median. The formation energy is from the elements' crystals and molecules, whose runs had their own cutoff and k-meshes, with no correction. The electrons' responses are plain r²SCAN's. The spectrum is of independent electrons on a finer mesh, with the empty bands raised by HSE06's shift. Tauc's line is fitted where α is 30,000 to 200,000 per cm, and no gap is given where it ends well below the cells' lowest transitions. The index is at 633 nm, from ε∞ in a finite field, with that spectrum's dispersion.", "check_against_measurements": {"summary": "Against measurements on dense films and bulk glasses of oxides and oxynitrides, this method's mean error, and its root-mean-square error in a change, were: density 1% low and 5% (45 cases); Young's modulus 18% low and 21% (29 cases); index 1% high and 3% (34 cases); dielectric constant κ 3% low and 37% (76 cases); Tauc gap 13% low and 23% (31 cases, and 1 with no value). Over amorphous materials of all sorts, they were 1% high and 2% for 50 bond lengths, and 1% high and 13% for 53 coordination numbers. No formation energy or thermal conductivity was compared.", "properties": {"density": {"bar": "met", "least_change_taken_as_resolved": "12%"}, "Young's modulus": {"bar": "missed, with an error in a change of 21% (23% among films), against a bar of 11% and 64% for predicting no change", "least_change_taken_as_resolved": "26%"}, "refractive index": {"bar": "missed, with an error in a change of 4.1% among films, against a bar of 3.5% and 19% for predicting no change", "least_change_taken_as_resolved": "7%"}, "dielectric constant κ": {"bar": "missed, with an error in a change of 37% (45% among films), against a bar of 15% and 90% for predicting no change", "least_change_taken_as_resolved": "57%"}, "Tauc gap": {"bar": "missed, with an error in a change of 23%, against a bar of 9% and 39% for predicting no change", "least_change_taken_as_resolved": "26%"}, "mean bond length": {"bar": "missed, with an error in a change of 2.7% among films, against a bar of 2% and 22% for predicting no change", "least_change_taken_as_resolved": "4%"}, "mean coordination number": {"bar": "missed, with an error in a change of 13% (15% among films), against a bar of 10% and 69% for predicting no change", "least_change_taken_as_resolved": "17%"}}}, "atoms_in_the_cell": {"Al": 35, "Hf": 6, "N": 15, "O": 42}, "density_g_per_cm3": 4.421, "youngs_modulus_gpa": 189.004, "mean_coordination": 4.61, "mean_bond_length_angstrom": 1.89, "formation_energy_ev_per_atom": -2.751, "bulk_modulus_gpa": 147.884, "shear_modulus_gpa": 73.429, "failures": [], "structure_from_the_learned_potential": {"cubic_cell_side_angstrom": 10.287, "positions_angstrom": {"Al": [[8.651, 0.874, 1.366], [6.601, 6.092, 1.802], [3.032, 6.146, 7.935], [9.505, 9.089, 6.379], [7.339, 1.808, 4.168], [8.621, 7.895, 0.439], [5.524, 7.563, 9.469], [5.854, 3.182, 6.494], [2.961, 9.233, 8.357], [5.091, 1.005, 8.523], [9.043, 9.913, 3.753], [1.628, 0.944, 6.616], [8.343, 4.816, 5.449], [6.488, 8.968, 1.81], [3.482, 2.31, 0.979], [5.992, 6.946, 6.776], [5.585, 4.965, 4.422], [0.659, 6.02, 10.085], [9.538, 1.351, 8.395], [10.261, 3.212, 0.557], [7.587, 7.209, 4.369], [9.587, 5.551, 2.44], [3.024, 4.799, 5.215], [1.474, 7.549, 6.068], [7.221, 9.566, 8.696], [1.15, 7.863, 2.711], [1.848, 3.207, 8.961], [8.923, 6.726, 7.826], [2.962, 7.757, 0.482], [7.318, 2.714, 9.156], [4.347, 0.619, 2.999], [6.292, 3.099, 1.849], [1.726, 9.895, 4.485], [9.882, 3.723, 7.438], [10.196, 9.042, 9.188]], "Hf": [[4.345, 7.863, 3.642], [0.314, 2.752, 3.904], [1.178, 0.28, 1.051], [4.901, 10.127, 5.866], [4.857, 4.552, 9.543], [2.719, 5.217, 2.388]], "N": [[0.828, 2.17, 7.726], [6.402, 7.495, 2.971], [9.738, 7.251, 9.383], [9.997, 3.825, 2.236], [4.001, 5.818, 4.032], [3.538, 4.146, 0.93], [3.55, 9.822, 4.353], [6.92, 8.557, 0.009], [0.346, 4.335, 9.362], [9.001, 9.907, 7.999], [4.895, 6.356, 8.149], [6.788, 5.924, 5.469], [0.956, 9.555, 6.11], [0.854, 6.328, 1.769], [9.578, 9.593, 0.556]], "O": [[8.341, 6.375, 1.404], [8.923, 5.978, 4.047], [4.916, 2.091, 2.121], [7.862, 9.892, 2.448], [9.81, 3.711, 5.5], [1.952, 7.649, 4.286], [6.125, 3.675, 8.142], [10.026, 7.379, 6.607], [1.993, 4.025, 3.983], [4.04, 1.894, 9.602], [3.132, 4.303, 8.386], [2.108, 5.738, 6.39], [2.006, 8.801, 1.48], [4.018, 8.63, 9.7], [1.53, 9.741, 9.282], [5.56, 9.573, 7.919], [5.655, 6.156, 0.321], [6.307, 4.614, 2.776], [2.687, 7.867, 7.34], [2.771, 1.048, 2.092], [8.415, 8.74, 4.947], [5.487, 1.552, 6.867], [4.553, 3.923, 5.598], [4.882, 9.472, 2.137], [3.273, 0.351, 7.293], [10.18, 1.28, 2.261], [5.871, 0.82, 4.332], [5.342, 8.168, 5.576], [7.084, 3.321, 5.145], [7.385, 7.65, 7.714], [8.776, 5.118, 7.212], [6.738, 1.021, 9.292], [1.532, 2.221, 0.205], [0.382, 9.357, 3.326], [9.023, 1.994, 10.181], [6.585, 3.602, 0.227], [1.589, 1.415, 4.853], [3.641, 6.982, 1.863], [8.489, 2.62, 7.816], [7.59, 2.093, 2.403], [8.923, 1.168, 4.589], [2.282, 6.591, 9.609]]}}, "structure_relaxed_by_dft": {"cubic_cell_side_angstrom": 10.286, "positions_angstrom": {"Al": [[8.656, 0.872, 1.366], [6.592, 6.088, 1.796], [3.019, 6.152, 7.937], [9.502, 9.09, 6.38], [7.34, 1.801, 4.166], [8.621, 7.898, 0.447], [5.535, 7.566, 9.449], [5.86, 3.179, 6.489], [2.963, 9.234, 8.361], [5.098, 1.011, 8.521], [9.048, 9.908, 3.746], [1.633, 0.941, 6.614], [8.334, 4.813, 5.442], [6.478, 8.965, 1.814], [3.484, 2.309, 0.98], [5.979, 6.935, 6.773], [5.571, 4.964, 4.414], [0.645, 6.024, 10.086], [9.542, 1.356, 8.4], [10.27, 3.213, 0.555], [7.573, 7.209, 4.371], [9.584, 5.553, 2.442], [3.022, 4.794, 5.228], [1.469, 7.558, 6.07], [7.224, 9.574, 8.705], [1.17, 7.867, 2.704], [1.836, 3.213, 8.947], [8.908, 6.726, 7.822], [2.975, 7.742, 0.486], [7.324, 2.723, 9.158], [4.347, 0.622, 3.011], [6.295, 3.099, 1.846], [1.725, 9.887, 4.483], [9.88, 3.725, 7.418], [10.196, 9.038, 9.184]], "Hf": [[4.332, 7.865, 3.645], [0.315, 2.734, 3.9], [1.184, 0.28, 1.045], [4.901, 10.122, 5.872], [4.863, 4.558, 9.531], [2.696, 5.201, 2.396]], "N": [[0.828, 2.178, 7.712], [6.395, 7.487, 2.968], [9.724, 7.252, 9.379], [10.035, 3.836, 2.234], [3.989, 5.815, 4.039], [3.56, 4.151, 0.948], [3.548, 9.826, 4.362], [6.92, 8.564, 0.018], [0.338, 4.335, 9.359], [8.996, 9.909, 7.999], [4.883, 6.346, 8.145], [6.777, 5.915, 5.466], [0.952, 9.555, 6.112], [0.838, 6.349, 1.755], [9.582, 9.593, 0.555]], "O": [[8.335, 6.367, 1.401], [8.907, 5.973, 4.042], [4.929, 2.075, 2.115], [7.86, 9.886, 2.446], [9.8, 3.705, 5.484], [1.959, 7.659, 4.288], [6.126, 3.675, 8.138], [10.021, 7.383, 6.612], [2.0, 4.005, 4.0], [4.064, 1.908, 9.605], [3.124, 4.308, 8.391], [2.095, 5.739, 6.394], [2.026, 8.807, 1.474], [4.02, 8.616, 9.693], [1.528, 9.748, 9.277], [5.562, 9.574, 7.926], [5.654, 6.163, 0.314], [6.3, 4.612, 2.774], [2.684, 7.871, 7.34], [2.769, 1.053, 2.099], [8.417, 8.737, 4.942], [5.491, 1.551, 6.864], [4.555, 3.917, 5.599], [4.873, 9.464, 2.149], [3.273, 0.351, 7.291], [10.179, 1.275, 2.265], [5.875, 0.812, 4.333], [5.337, 8.16, 5.572], [7.087, 3.314, 5.141], [7.363, 7.643, 7.724], [8.775, 5.12, 7.2], [6.746, 1.03, 9.283], [1.544, 2.221, 0.198], [0.386, 9.35, 3.32], [9.032, 1.99, 10.183], [6.599, 3.616, 0.228], [1.59, 1.41, 4.852], [3.625, 6.963, 1.879], [8.492, 2.624, 7.818], [7.599, 2.093, 2.4], [8.927, 1.163, 4.585], [2.269, 6.597, 9.607]]}}, "run_times": ["melt and quench on the learned potential PET-MAD-S 1.6 (with VASP's single points, to correct its pressure), 6 runs (98 to 103 atoms): 4,497 to 4,785 s each on 4 vCPUs (AMD EPYC).", "r²SCAN+rVV10 relaxation in VASP, 6 runs (98 to 103 atoms): 131 to 346 s each on 16 vCPUs (AMD EPYC, Intel Xeon).", "r²SCAN response to a field in VASP, 4 runs (98 to 100 atoms): 561 to 904 s each on 16 vCPUs (AMD EPYC, Intel Xeon).", "r²SCAN+rVV10 force constants in VASP, 4 runs (98 to 100 atoms): 369 to 542 s each on 16 vCPUs (AMD EPYC, Intel Xeon).", "r²SCAN+rVV10 elastic constants in VASP, 6 runs (98 to 103 atoms): 464 to 977 s each on 16 vCPUs (AMD EPYC, Intel Xeon).", "HSE06 levels in VASP, 4 runs (98 to 100 atoms): 99 to 140 s each on 16 vCPUs (AMD EPYC, Intel Xeon).", "r²SCAN optical spectrum in VASP, 4 runs (98 to 100 atoms): 264 to 333 s each on 16 vCPUs (Intel Xeon)."]}